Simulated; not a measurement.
{"formula": "MgCdSnCl6", "space_group": "P-31c", "property": "orbital make-up of the electronic states", "method": {"name": "r²SCAN+rVV10, with Löwdin's projections of the states", "program": "our DFT code", "known_error": "In our tests on 61 crystals, our DFT code and VASP agreed within 0.05 eV on a centre and 1 point on a share nine times in ten, but another choice of orbitals often changes a share by 10 to 60% of itself, and typically moves a centre by 0.1 eV, or by 0.3 for an early metal's d and 0.7 for a metal's p."}, "notes": ["Our DFT code projects the states on free atoms' orbitals, made orthogonal by Löwdin's method, and our own script averages over energy, so counts and shares are approximate.", "A shell's centre is the mean energy of the middle 80% of its filled states, over all its element's atoms, and its marks are the means around their 10% and 90% points. Its count includes its share of the bonds, so a formally empty shell has one too.", "In our tests against measurement (in arXiv:1505.05245 and arXiv:2007.11150), r²SCAN put the d states of Zn and Cd 1.6 to 3.2 eV too high.", "Energies are from the valence-band top, and states are counted down to −17 eV. A shell may have gaps between its marks, so its centre is a mean and needn't be a level. Weight in a distant band can pull a mark far out, and the centre too.", "The shares of the highest filled and the lowest empty state are means over any states that are degenerate with them. Those within 0.3 eV can differ, since a flatter band nearby can outweigh that state.", "These states are calculated without spin–orbit coupling, which would split Sn 5p.", "The remaining notes are on the crystal's structure and ground state.", "The gap of a halide in r²SCAN+rVV10 is typically 25 to 35% too narrow, by our tests."], "caution": "Some of these results are doubtful; see the notes after them.", "structure": {"cell": {"a": 6.58, "c": 12.144}, "sites": [["Mg", "2c", "1/3", "2/3", 0.25], ["Cd", "2d", "2/3", "1/3", 0.25], ["Sn", "2b", 0, 0, 0], ["Cl", "12i", 0.0136, 0.3647, 0.1313]], "relaxed_in": "r²SCAN+rVV10", "starting_structure": "a calculated one from the Alexandria database"}, "values": {"filled_shells": {"Cd 4d": {"electrons_per_atom": 10.0, "centre_eV": -7.56, "lower_mark_eV": -7.7, "upper_mark_eV": -6.9}, "Sn 5s": {"electrons_per_atom": 2.0, "centre_eV": -4.43, "lower_mark_eV": -7.4, "upper_mark_eV": -0.3}, "Sn 5p": {"electrons_per_atom": 1.2, "centre_eV": null, "lower_mark_eV": null, "upper_mark_eV": -2.4}, "Cl 3p": {"electrons_per_atom": 5.6, "centre_eV": -2.57, "lower_mark_eV": -4.4, "upper_mark_eV": -1.4}}, "shares_within_0.3_eV_of_the_valence_band_top_percent": {"Cl 3p": 65, "Sn 5s": 31, "Cd 4d": 1, "the rest": 3}, "shares_within_0.3_eV_of_the_conduction_band_bottom_percent": {"Sn 5p": 47, "Cl 3p": 13, "the rest": 40}, "shares_of_the_highest_filled_state_percent": {"Cl 3p": 66, "Sn 5s": 32, "Cd 4d": 1, "the rest": 1}, "shares_of_the_lowest_empty_state_percent": {"Sn 5p": 47, "Cl 3p": 13, "the rest": 40}}, "ground_state": {"method": "r²SCAN+rVV10", "program": "our DFT code", "energy_above_hull_meV_per_atom": 31, "magnetic_order": "none"}, "notes_on_the_results": {"notes": ["Part of Sn 5p lies far down, among the s bands, which pull its lower mark down to −14.9 eV, and can pull its centre too, which comes out at −5.32 eV, so neither is given as a value.", "The rest of the states lies in shells that aren't named, such as most elements' outer s, or in no orbital, as between the atoms. At the conduction-band bottom it is so large that the named shells are a poor description. Most metals' empty p shells aren't projected on, so their neighbours' counts and shares take in part of that weight."]}, "run_times": {"this_property": ["Our DFT code, r²SCAN+rVV10 single point with density of states (18 atoms, 75 k-points, 500-point k-mesh for the density of states): 45 s on 16 vCPUs (Intel Xeon)."]}}